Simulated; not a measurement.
{"formula": "Sc5Sn2Sb2", "space_group": "Cmce", "property": "magnetic moments under pressure", "method": {"name": "r²SCAN, from cells of slightly less and more volume with the shape and atoms relaxed, at 0 K", "program": "dft", "known_error": "In our tests of r²SCAN on three strongly magnetic metals, the net moment's fall with pressure was within 12% of the measured one in two of them, but three times too small in YFe₂, and in 29 crystals whose d ln m/d ln V was 1 or more, another meta-GGA found no magnetic order in half, and typically differed by a factor of two in the rest."}, "notes": ["The values leave out spin–orbit coupling."], "caution": "The crystal's structure or ground state is in some doubt; see the notes after the results.", "values": {"log_moment_slope_with_log_volume": -0.38, "hydrostatic_bulk_modulus_GPa": 73.5}, "structure": {"cell": {"a": 14.51, "b": 7.705, "c": 7.713}, "sites": [["Sc", "4a", 0, 0, 0], ["Sc", "16g", 0.1352, 0.1632, 0.337], ["Sn", "8f", 0, 0.1394, 0.6384], ["Sb", "8d", 0.2029, 0, 0]], "relaxed_in": "r²SCAN", "starting_structure": "a guess, made by putting other elements into another crystal's structure, and relaxing or resizing it with learned potentials"}, "ground_state": {"method": "r²SCAN", "program": "dft", "energy_above_hull_meV_per_atom": 0, "magnetic_order": "ferromagnetic"}, "notes_on_the_results": {"notes": ["With 2% less and more volume (steps of 0.02 in ln V), and the shape and atoms relaxed, in the same magnetic order, the pressure changes by +1.53 and −1.41 GPa, which is a bulk modulus of 73.5 GPa. Each 1% of volume changes a by 0.29%, b by 0.35% and c by 0.36%.", "The integral of the spin density's size, which is 0.16 μB per atom, changes by +0.82% when squeezed and by −0.69% when stretched, so d ln m/d ln V is −0.38. The net moment changes by +0.018 and −0.017 μB per formula unit.", "The remaining notes are on the crystal's structure and ground state.", "DFT often gives a metal weak moments that the real one lacks, so this one's may not be real."]}, "run_times": {"this_property": ["r²SCAN relaxation in a fixed cell, 6 runs (18 atoms, 200 k-points, spin-polarised): from 36 s (3 steps) to 81 s (4 steps) on 16 vCPUs, summing to 5.3 min."]}}